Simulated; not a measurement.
{"formula": "BaAg2SiO4", "space_group": "I222", "property": "refractive index and optical absorption", "method": {"name": "r²SCAN by independent particles, moved to HSE06's gap, without excitons, local fields, phonons or spin–orbit coupling", "program": "dft", "known_error": "In our tests on 54 crystals with direct gaps over 1.2 eV, it missed the refractive index measured below the gap by 3% on average, while Abbe numbers were about a quarter too high, and absorption near the edge was often only half the measured."}, "notes": ["The onsets share the error of HSE06's gap. In our tests on 80 compounds of Cu or Ag, HSE06 missed the measured gap by 0.35 eV on average, and was usually too narrow.", "The remaining notes are on the crystal's structure and ground state.", "r²SCAN puts Cu's and Ag's filled d levels too high, so such a compound's gap is typically 0.8 to 1.5 eV too narrow, and can close."], "caution": "Some of these results are doubtful; see the notes after them.", "values": {"refractive_index_at_long_wavelengths": 1.95, "electronic_permittivity": 3.81, "refractive_index_at_589_nm": 2.0, "refractive_index_at_589_nm_by_polarisation": {"along a": 1.99, "along b": 2.01, "along c": 1.99}, "birefringence_at_long_wavelengths": 0.022, "birefringence_at_589_nm": 0.024, "abbe_number": null, "onset_of_direct_absorption_at_1_per_μm_eV": 3.53, "onset_above_band_gap_eV": 1.48, "onset_of_direct_absorption_at_10_per_μm_eV": 4.86, "direct_absorption_at_589_nm_per_μm": 0, "efficiency_of_an_ideal_solar_cell_0.5_μm_thick_by_direct_absorption_percent": 0.9}, "structure": {"cell": {"a": 5.806, "b": 5.865, "c": 6.916}, "sites": [["Ag", "4i", 0, 0, 0.2753], ["Ba", "2b", 0.5, 0, 0], ["Si", "2d", 0, 0.5, 0], ["O", "8k", 0.163, 0.3361, 0.8636]], "relaxed_in": "r²SCAN", "starting_structure": "a calculated one from the Open Quantum Materials Database"}, "ground_state": {"method": "r²SCAN", "program": "dft", "energy_above_hull_meV_per_atom": 65, "magnetic_order": "none"}, "notes_on_the_results": {"notes": ["Every transition is moved up by 1.14 eV, which makes the least direct gap 3.24 eV, as in HSE06. The band gap in HSE06 is 2.04 eV, and without phonons nothing is absorbed between the two.", "The transition across r²SCAN's least direct gap, at Γ, is weak: its Kane energy 2|p|²/m is 0.47 eV, as a mean over polarisations (0.00 along a, 0.00 along b and 1.4 along c). The first transition at that point whose mean Kane energy is 1 eV or more lies 0.67 eV higher.", "Some polarisation reaches 1 per μm at 3.27 eV, and at 3.68 eV all of them do, a spread of 0.40 eV. By axis, it is first reached at 3.68 eV along a, 3.62 eV along b and 3.27 eV along c. In between, the strongest absorption falls back to 1.7 per μm, at 3.67 eV.", "Up to 10 eV, the mean ε₂, smoothed, has peaks of 2.3 at 5.9 eV, 3.6 at 6.9 eV and 4.1 at 9.2 eV.", "The mean index rises by 0.0356 from 656 to 486 nm, for an Abbe number of 28.0, which doesn't count, since with phonons the crystal would absorb some of that light across its indirect gap.", "Sunlight (AM1.5G) offers 13.7 mA/cm² above the band gap of 2.04 eV, of which a film 500 nm thick on a mirror, with no reflection at its front, absorbs 0.6 by direct transitions. With only the radiative loss of a perfect absorber with that gap, a film's efficiency would be 0.9%. With so indirect a gap a real film also absorbs with a phonon's help, as silicon does, and could be far more efficient."]}, "run_times": {"this_property": ["HSE06 single point with band energies (8 atoms, 5×5×5 k-mesh, bands at 3 k-points): 26 s on 16 vCPUs (AMD EPYC).", "r²SCAN single point with independent-particle optics, 2 runs (8 atoms, 128 k-points): 12 s (1 k-point for the optics, 18 empty bands) and 2.1 min (31 empty bands) on 4 vCPUs (AMD EPYC).", "Together these used 16 vCPU-minutes."]}}